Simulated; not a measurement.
{"formula": "RbMgH3", "space_group": "P6_3/mmc", "property": "Seebeck coefficient against doping and temperature", "of": {"carriers": "electrons"}, "method": {"name": "Boltzmann equation at a constant relaxation time, on HSE06's bands with spin–orbit coupling, as our own script fitted them to its levels and r²SCAN's", "program": "The DFT code and BoltzTraP2 26.3.1", "known_error": "In our only tests with gaps over 1 eV in r²SCAN, on three oxides and TiCoSb, whose gaps reach 2.2 eV, it fell short of all 14 measured coefficients, typically by a third. Our checks add no k-points between the lines that a note describes, so a value can occasionally be off by several times what they show, above all where many bands cross near an edge, as in a supercell."}, "notes": ["Each mass is that of one parabolic band with as many electrons and the same conductivity or Seebeck coefficient.", "The values without an axis are for grains of all orientations side by side.", "While one sign of carrier conducts, the coefficient depends on how the relaxation time changes with energy, and not on its length. The second set of values has scattering in proportion to the density of states, which in doped crystals missed measurements by more, nearly always falling short, and sometimes had the wrong sign.", "The highest power factor is sought among the dopings of 10¹⁷ to 10²¹ per cm³ that give the coefficient the carriers' own sign, and leave the Fermi level within 0.5 eV of the gap.", "Doping only moves the Fermi level in the static crystal's bands, which is crude at 10²¹ per cm³. Phonon drag and polarons are left out, and whether the crystal can be so doped or so heated isn't calculated.", "The remaining notes are on the crystal's structure and ground state.", "The gap in r²SCAN is typically 20 to 30% too narrow, by our tests."], "caution": "Some of these results are doubtful; see the notes after them.", "structure": {"cell": {"a": 5.885, "c": 14.271}, "sites": [["Rb", "2b", 0, 0, 0.25], ["Rb", "4f", "1/3", "2/3", 0.0956], ["Mg", "2a", 0, 0, 0], ["Mg", "4f", "1/3", "2/3", 0.654], ["H", "6h", 0.5239, 0.0478, 0.25], ["H", "12k", 0.166, 0.332, 0.5798]], "relaxed_in": "r²SCAN", "starting_structure": "a calculated one from the Materials Project"}, "values": {"net_doping_per_cm3": [1e+18, 1e+19, 1e+20, 1e+21], "seebeck_coefficient_microvolt_per_K": {"300 K": [-369, -182, -54, null], "600 K": [-460, -266, -102, null], "900 K": [-514, -318, -140, null]}, "seebeck_coefficient_with_scattering_by_density_of_states_microvolt_per_K": {"300 K": [-324, -143, -32, null], "600 K": [-412, -220, -68, null], "900 K": [-463, -268, -97, null]}, "seebeck_coefficient_by_axis_microvolt_per_K": {"a": {"300 K": [-369, -182, -54, null], "600 K": [-460, -266, -102, null], "900 K": [-514, -318, -141, null]}, "c": {"300 K": [-369, -182, -53, null], "600 K": [-459, -265, -102, null], "900 K": [-512, -316, -138, null]}}, "conductivity_over_relaxation_time_1e18_per_ohm_m_s": {"300 K": [0.073, 0.72, 6.8, null], "600 K": [0.071, 0.7, 6.7, null], "900 K": [0.069, 0.69, 6.6, null]}, "conductivity_over_relaxation_time_by_axis_1e18_per_ohm_m_s": {"a": {"300 K": [0.076, 0.76, 7.2, null], "600 K": [0.074, 0.74, 7.1, null], "900 K": [0.072, 0.72, 6.9, null]}, "c": {"300 K": [0.067, 0.66, 6.1, null], "600 K": [0.064, 0.64, 6.1, null], "900 K": [0.062, 0.62, 6.0, null]}}, "fermi_level_above_the_conduction_band_bottom_eV": {"300 K": [-0.04, 0.03, 0.2, null], "600 K": [-0.15, -0.02, 0.19, null], "900 K": [-0.27, -0.08, 0.16, null]}, "conductivity_mass_in_electron_masses": {"300 K": [0.39, 0.39, 0.41, null], "600 K": [0.4, 0.4, 0.42, null], "900 K": [0.41, 0.41, 0.43, null]}, "seebeck_mass_in_electron_masses": {"300 K": [0.38, 0.38, 0.39, null], "600 K": [0.38, 0.39, 0.4, null], "900 K": [0.39, 0.39, 0.4, null]}, "highest_power_factor_over_relaxation_time_1e10_W_per_m_K2_s": {"300 K": 2.6, "600 K": 7.2, "900 K": 13}, "doping_at_that_power_factor_per_cm3": {"300 K": 2e+19, "600 K": 6e+19, "900 K": 1e+20}, "seebeck_coefficient_at_that_power_factor_microvolt_per_K": {"300 K": -129, "600 K": -131, "900 K": -135}, "gap_of_these_bands_eV": 3.64}, "ground_state": {"method": "r²SCAN", "program": "dft", "energy_above_hull_meV_per_atom": 0, "magnetic_order": "none"}, "notes_on_the_results": {"notes": ["The bands are r²SCAN's, corrected by a fit to HSE06's own levels at 36 k-points. Near the edges the fit misses a point that is left out of it by about 1 meV, on average.", "The bands have a gap of 3.64 eV, against a gap of 3.26 eV in r²SCAN with spin–orbit coupling.", "The sums count the calculated bands' states within 1.2 eV of the band edges, with BoltzTraP2's limit on the Fermi function's argument (fd._FD_XMAX) set to 60. For the second set, our script finds the mean squared velocity at each energy in bins of 0.005 meV, on up to eight randomly shifted k-meshes.", "BoltzTraP2 interpolated the bands from 210 k-points that symmetry leaves distinct, and misses further points near the edges by about 1 meV. The crystal's lattice planes lie up to 14.3 Å apart, so each k-point near a band edge was put on a line of 12 across the zone, at right angles to those planes. As a check, the sums were repeated with lines of half as many, and with a Fourier series that is smoother from one line to the next, each time with other random shifts. That changes the given tables of Seebeck coefficients and conductivities by 5% or less, with a coefficient's size taken as at least 86 μV/K and at most 500.", "A null Seebeck coefficient at one doping is where the Fermi level would lie over 0.5 eV beyond the gap, which wasn't calculated."]}, "run_times": {"this_property": ["r²SCAN+SOC single point with band energies, 4 runs (30 atoms, 32 k-points): from 12 s (bands at 24 k-points) to 30 s (bands at 81 k-points) on 16 vCPUs, summing to 72 s.", "Gaussian-process model of a hybrid's correction to the bands, 3 runs: 1 s each on 4 vCPUs (Intel Xeon), summing to 3 s.", "HSE06+SOC single point with band energies, 3 runs (30 atoms, 18 k-points, light settings): from 1.8 min (bands at 9 k-points) to 3.4 min (bands at 12 k-points) on 32 vCPUs (Intel Xeon), summing to 7.9 min.", "r²SCAN+SOC single point with band energies, 2 runs (30 atoms, 32 k-points): 44 s (bands at 67 k-points) and 65 s (bands at 68 k-points) on 16 vCPUs (Intel Xeon).", "BoltzTraP2, band interpolation and Boltzmann transport, 3 runs (30 atoms, 9 bands): from 10 s (210 irreducible k-points) to 12 s (162 irreducible k-points) on 4 vCPUs (AMD EPYC), summing to 33 s.", "Together these used 5.0 vCPU-hours."]}}